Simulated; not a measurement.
{"formula": "KOH", "space_group": "P2_1/c", "property": "relaxed structure and ground state", "method": {"name": "SCAN", "program": "VASP 6.6.1", "in_general": "The crystal is relaxed with density functional theory in VASP, a plane-wave PAW code, using SCAN, a meta-GGA functional, with spin. DFT starts from a learned potential's guess (PET-MAD or PET-OMat) where that lies near the starting structure, and from the starting structure too where the guess goes far. A few collinear magnetic orders are tried wherever a moment survives, and the relaxation keeps the starting symmetry unless such an order lowers it. All this is at 0 K, for perfectly ordered crystals, without zero-point energy, spin–orbit coupling, a Hubbard U or long-range dispersion forces. VASP gives the energies, forces and stresses, and our own optimiser moves the atoms and the cell, with the stress corrected for the finite cutoff.", "caveats": ["When hot, KOH is cubic, with its OH ions oriented at random. This is an ordered monoclinic form."]}, "structure": {"cell": {"a": 5.552, "b": 3.943, "c": 7.808, "beta": 110.95}, "sites": [["K", "4e", 0.2206, 0.2487, 0.4308], ["O", "4e", 0.292, 0.7346, 0.2001], ["H", "4e", 0.435, 0.6054, 0.7338]], "relaxed_in": "SCAN", "starting_structure": "a measured one, of the deuterated compound, from the Crystallography Open Database", "before_relaxation": {"space_group": "P2_1/c", "cell": {"a": 5.903, "b": 3.942, "c": 7.922, "beta": 113.95}, "sites": [["K", "4e", 0.205, 0.243, 0.441], ["O", "4e", 0.266, 0.736, 0.211], ["H", "4e", 0.431, 0.639, 0.737]]}}, "values": {"volume_Å3_per_atom": 13.31, "density_g_per_cm3": 2.33, "formation_energy_eV_per_atom": -1.465, "band_gap_eV": 4.58, "least_direct_gap_eV": 4.6, "magnetic_order": "none"}, "measured": ["Measured at an unlisted temperature: a = 5.903 Å, b = 3.942 Å, c = 7.922 Å and β = 113.95° (Mach et al., Zeitschrift für anorganische und allgemeine Chemie 553, 187, 1987; COD 1538672). That crystal had deuterium in place of hydrogen. The relaxed volume is 5.2% smaller. In the measured cell, the relaxed fractional coordinates put every atom within 0.21 Å of its measured place."], "notes_on_the_results": {"notes": ["Relaxed KOH: space group P2_1/c, 12 atoms in the primitive cell, 13.31 Å³ per atom, 2.33 g/cm³", "Neighbours: K has 7 O at 2.66 to 3.22 Å. O has 1 H at 0.97 Å and 7 K at 2.66 to 3.22 Å. H has 1 O at 0.97 Å, and faces 1 O at 1.95 Å (O–H···O 177°). The shortest K–K distance is 3.50 Å.", "The strongest bonds, judged by their lengths, form a three-dimensional network, which would be layers without the K–O bonds of 3.17 Å or more.", "DFT ends in this structure both from the starting structure and from a learned potential's guess.", "Formation energy: −1.465 eV per atom, from bcc K (space group Im-3m), O₂ molecules and H₂ molecules.", "Magnetism: no moments survive from a start with parallel spins.", "Band gap (SCAN): 4.58 eV, indirect, from the zone-boundary point k = (0.5, 0, 0) to Γ. The least direct gap is 4.60 eV, at Γ. Here k is in the reciprocal axes of the conventional cell."]}, "run_times": {"this_calculation": ["VASP, SCAN single point, 3 runs (12 atoms): from 3.7 min (120 k-points) to 4.4 min (36 k-points, spin-polarised, light settings) on 4 vCPUs (AMD EPYC), summing to 12 min.", "The learned potential PET-OMat, finite-difference Hessian to precondition DFT's relaxation, 2 runs (12 atoms): 10 s each on 4 vCPUs (Intel Xeon).", "VASP, SCAN relaxation, 2 runs (12 atoms): 13 min (36 k-points, 7 steps) and 17 min (24 k-points, 11 steps) on 4 vCPUs (AMD EPYC).", "VASP, SCAN single point with band energies (12 atoms, 60 k-points, bands at 156 k-points): 17 min on 4 vCPUs (AMD EPYC).", "Together these used 4.0 vCPU-hours."]}}